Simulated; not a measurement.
{"formula": "La2GeSi3", "space_group": "Pmm2", "property": "plasma frequency and Fermi velocity", "method": {"name": "r²SCAN", "program": "The DFT code and BoltzTraP2 26.3.1", "known_error": "In our tests on 28 metals, its plasma frequencies missed the measured ones by 13% in the median and were mostly too high, most of all in the magnets Fe and FeSn, at 1.7 and 2.6 times the measured."}, "notes": ["BoltzTraP2 interpolated the bands from 675 irreducible k-points. The sums over the Fermi surface are at 300 K, without spin–orbit coupling. The plasma frequency is Drude's, unscreened. All electrons are taken to have one mean free path λ, which isn't calculated. Correlations that make electrons heavier are left out."], "caution": "The crystal's structure or ground state is in some doubt; see the notes after the results.", "structure": {"cell": {"a": 4.059, "b": 4.399, "c": 7.52}, "sites": [["La", "1a", 0, 0, 0], ["La", "1c", 0.5, 0, 0.4909], ["Ge", "1b", 0, 0.5, 0.6592], ["Si", "1b", 0, 0.5, 0.3223], ["Si", "1d", 0.5, 0.5, 0.1626], ["Si", "1d", 0.5, 0.5, 0.8449]], "relaxed_in": "r²SCAN", "starting_structure": "a calculated one from the Alexandria database"}, "values": {"plasma_frequency_eV": 5.17, "rms_fermi_velocity_1e5_m_per_s": 6.22, "resistivity_times_mean_free_path_1e-16_ohm_m2": 12.3, "lowest_plasma_frequency_eV": 3.73, "highest_plasma_frequency_eV": 6.13, "resistivity_times_mean_free_path_along_best_axis_1e-16_ohm_m2": 9.2, "resistivity_times_mean_free_path_along_worst_axis_1e-16_ohm_m2": 21.0}, "ground_state": {"method": "r²SCAN", "program": "dft", "energy_above_hull_meV_per_atom": 51, "magnetic_order": "none"}, "notes_on_the_results": {"notes": ["The plasma frequency is 6.13 eV along c, 5.36 along a and 3.73 along b, with a root mean square of 5.17. On their own k-mesh, these sums have 0.59 states per eV and atom at the Fermi level.", "The resistivity times λ is 9.20 × 10⁻¹⁶ Ω m² along c, 11.3 along a and 21.0 along b, with a harmonic mean of 12.3.", "The remaining notes are on the crystal's structure and ground state.", "Another structure of this formula, one from OQMD in space group Imm2, lies 36 meV per atom below the crystal."]}, "run_times": {"this_property": ["r²SCAN single point with band energies (6 atoms, 336 k-points, bands at 105 k-points): 26 s on 4 vCPUs (Intel Xeon).", "r²SCAN single point with band energies, 4 runs (6 atoms, 336 k-points): from 7 s to 19 s (both of those: bands at 320 k-points) on 16 vCPUs, summing to 52 s.", "BoltzTraP2, band interpolation and Boltzmann transport, 3 runs (6 atoms, 5 bands): from 8 s (105 irreducible k-points) to 10 s (675 irreducible k-points) on 4 vCPUs (AMD EPYC), summing to 27 s.", "Together these used 17 vCPU-minutes."]}}